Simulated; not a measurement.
{"formula": "CdCoBr4", "space_group": "C222_1", "property": "effective masses", "method": {"name": "r²SCAN+U+rVV10 without spin–orbit coupling or phonons, as the bare bands' conductivity masses, averaged over each edge's carriers at 300 K", "program": "The DFT code and BoltzTraP2 26.3.1"}, "notes": ["A carrier's mass is the harmonic mean over directions.", "The distance to the next band is the least at one k-point, among the states within 0.1 eV of the edge.", "The moments are held in their order, which a real crystal may have lost at 300 K. Another order, even of nearly the same energy, can halve or double a heavy mass.", "These masses can depend strongly on the U, and with the same U two codes differed by a quarter in one of our tests. Real carriers in such a crystal may hop as small polarons, which are left out.", "Coordinates of k are in the reciprocal axes of the conventional cell.", "The remaining notes are on the crystal's structure and ground state.", "In our tests on five chlorides and bromides, the gap in r²SCAN with a U was up to 1.5 eV too narrow.", "r²SCAN+U+rVV10 can choose the wrong magnetic order, or give one to a crystal that really has none."], "caution": "Some of these results are doubtful; see the notes after them.", "values": {"electron_mass_mₑ": 9.8, "electron_masses_by_direction_mₑ": {"along a": 5.6, "along b": 11, "along c": 25}, "electron_density_of_states_mass_mₑ": 8.2, "effective_density_of_conduction_states_at_300_K_per_cm3": 5.8e+20, "conduction_bottom_at": "zone-boundary point k = (0, 1, 0.5)", "distance_to_the_next_conduction_band_of_its_spin_eV": 0.02, "hole_mass_mₑ": 5.0, "hole_masses_by_direction_mₑ": {"along b": 3.8, "along a": 4.4, "along c": 8.8}, "hole_density_of_states_mass_mₑ": 7.0, "effective_density_of_valence_states_at_300_K_per_cm3": 4.6e+20, "valence_top_at": "Γ", "distance_to_the_next_valence_band_of_its_spin_eV": 0.01}, "structure": {"cell": {"a": 8.791, "b": 9.219, "c": 9.017}, "sites": [["Cd", "4b", 0, 0.163, 0.25], ["Co", "4a", 0.3612, 0, 0], ["Br", "8c", -0.0047, 0.2754, 0.5135], ["Br", "8c", 0.237, 0.0163, 0.761]], "relaxed_in": "r²SCAN+U+rVV10 (U = 2.3 eV on Co)", "starting_structure": "a calculated one from the Alexandria database"}, "ground_state": {"method": "r²SCAN+U+rVV10", "program": "dft", "energy_above_hull_meV_per_atom": 82, "magnetic_order": "antiferromagnetic"}, "notes_on_the_results": {"notes": ["HSE06 puts the conduction bottom at Γ, so the electrons' masses may differ from these."], "on_the_method": {"known_error": "We have no test on magnets or on bands as narrow as its electrons' and holes', whose masses depend strongly on the functional and the U, and whose real carriers often hop as small polarons."}}, "run_times": {"this_property": ["r²SCAN+U+rVV10 single point with band energies, 5 runs (12 atoms, 108 k-points, spin-polarised): from 48 s (bands at 292 k-points) to 1.7 min (bands at 320 k-points) on 16 vCPUs, summing to 6.3 min.", "BoltzTraP2, band interpolation and Boltzmann transport (12 atoms, 20 bands, 566 irreducible k-points): 10 s on 4 vCPUs (AMD EPYC).", "Together these used 1.7 vCPU-hours."]}}